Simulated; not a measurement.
{"step": "cyclo[CH2CH2CH2CH2CH2CH]* → cyclo[CH2CH2CH2CH2CHCH]* + H*", "face": "TiN(100)", "about": "Part of a network of reactions for the thermal atomic layer deposition of TiN on itself. The slab was cut from the crystal at rev-vdW-DF2's lattice (a = 4.230 Å), and is 6.4 Å thick, with its lowest 50% of atoms held and N and Ti outermost. In rev-vdW-DF2 it had the lowest surface energy of 6 endings with the film's own formula, of 6 low-index faces that aren't polar, each in its smallest cell. In rev-vdW-DF2's tests of this slab with Cl, CO and an adatom, a finer k-mesh than the energies' moved an energy of adsorption by up to 0.03 eV (1.4%), a wider cell (where the site was the same) by 0.010 eV (0.5%), and more held layers by 0.12 eV (6.2%), where the percentages are of those energies' mean size. Its low work function can bring the program's warning of density in the vacuum, but 7.5 Å more vacuum moved the energies of NH₃, NH₂ and Br by under 0.001 eV (0.1% of their binding). Vibrations are taken on a rigid slab, so by the reduced mass the stretch of a bond to one of its N, other than H's, can be a quarter or more too low.", "method": "Plane-wave PAW DFT in our DFT code. rev-vdW-DF2 made the structures and vibrations, from starts that learned potentials proposed, and r²SCAN+rVV10, optB88-vdW and RPBE are single points on those structures. optB88-vdW is close kin to rev-vdW-DF2, so their agreement shows little, and RPBE has no dispersion, so it binds large fragments too weakly. A star marks what is adsorbed. Each fragment is alone in its cell on a clean face, where a film that grows is crowded and rough. Energies are electronic, with no zero-point energy unless they say so. The slab is Ti48N48, with its lowest 48 atoms held, in a cell of 1.07 nm² by 25 Å, with a dipole correction. Its k-mesh is 2×2 shifted for structures and 3×3 for energies, which are extrapolated from a Gaussian smearing of 0.2 eV. Each energy had a search for lower electronic states. rev-vdW-DF2's also tested for a magnet, and the other methods have spin only where it found one. Wavenumbers are with the slab held still, so by the reduced mass the stretch of a bond to one of its atoms is too low, by up to about half where that atom is much the lighter. Reactants and products are each at their lowest found, and apart, from runs that aren't among those timed here. Atoms count as bonded within 1.22 times the sum of their covalent radii plus 0.1 Å, and hollows of different stacking aren't told apart.", "search": "The learned potential PET-MAD began 18 scans and 40 guesses with the bonds half made, and refined the lowest, which it also tried at 24 other places. Another learned potential climbed from 32 copies of the lowest tops. DFT tried 3 of the lowest paths, and a lower one may exist. Moves between sites and conformers are taken to be faster than the step. One calculator jumped between all these structures, which is the likely cause of any warning on its trajectory's energy.", "known_errors": ["Against 15 barriers of small molecules on Ru, Rh, Ir and NiAl, derived from measurements (three are those of functionals that match molecular beams, one of them RPBE), the mean absolute error was 0.41 eV (46% of the mean size) in rev-vdW-DF2, 0.50 (55%) in r²SCAN+rVV10, 0.35 (39%) in optB88-vdW and 0.16 (18%) in RPBE. On average rev-vdW-DF2 put the 7 from the gas 0.56 eV (77%) too low, the 5 splittings on the surface 0.29 eV (31%) too low and the 3 recombinations 0.28 eV (22%) too high. In rev-vdW-DF2, 29 differences between them of over 0.2 eV (0.87 on average) were 58% off, and 86% had the right sign. So rev-vdW-DF2 missed our pass mark (0.2 eV and 25%, with differences under 50% off and 85% right in sign). RPBE met it. Trends between faces are barely tested. No measured case had a halogen, a precursor or a large ligand, or was on Mo or a silicide.", "A random 162 steps were searched again on PET-MAD alone, about three times as hard and from another seed. In rev-vdW-DF2 its top was over 0.1 eV lower (about 14% of a typical barrier) in 24, and that much higher in 11. Only 10 of the lower ones were converged saddles that lead to the products, and those were at most 0.5 eV lower.", "As a test of the program alone, VASP made r²SCAN+rVV10 single points on the same structures for 1099 steps of smaller fragments without spin. Its barriers differed from our DFT code's by a mean 0.004 eV (0.6% of their mean size), and by at most 0.03."], "outcome": "The top is a saddle that was converged on DFT's forces, with a negative curvature along its mode. DFT relaxations from its two sides gave the structures before and after it. Those could stop at 0.05 eV/Å, so either may be a shelf and no true minimum.", "top_above_the_reactants_eV": {"rev-vdW-DF2": 1.12, "r²SCAN+rVV10": 1.25, "optB88-vdW": 1.12, "RPBE": 1.25, "range": "0.13 eV, 11% of their mean size (0.13 eV without RPBE)"}, "reaction_energy_eV": {"rev-vdW-DF2": 0.63, "r²SCAN+rVV10": 0.69, "optB88-vdW": 0.57, "RPBE": 0.7, "range": "0.13 eV, 20% of their mean size (0.12 eV without RPBE)", "signs": "agree"}, "rates": {"about": "By transition-state theory, at kT/h over the highest in free energy of the top and the two sides, with no tunnelling, diffusion or count of equivalent paths. Where two fragments meet, a constant is per site, and is to be multiplied by both coverages. The adsorbate's atoms vibrate harmonically on a rigid slab, with imaginary modes and those under 50 cm⁻¹ raised to that, which understates the entropy of what is loosely bound.", "°C": [200, 300, 400], "forward": {"rev-vdW-DF2_zero_point_change_to_the_top_eV": -0.16, "rev-vdW-DF2_prefactor_over_the_top_at_300_°C_per_s": "8.9e+12", "log10_rate_constant_per_s": {"rev-vdW-DF2": [2.6, 4.4, 5.8], "r²SCAN+rVV10": [1.3, 3.4, 4.9], "optB88-vdW": [2.6, 4.5, 5.8], "RPBE": [1.2, 3.4, 4.9], "range": [1.4, 1.1, 0.9], "range_without_RPBE": [1.3, 1.1, 0.9]}}, "backward": {"rev-vdW-DF2_zero_point_change_to_the_top_eV": -0.03, "rev-vdW-DF2_prefactor_over_the_top_at_300_°C_per_s": "1.3e+12", "log10_rate_constant_per_s": {"rev-vdW-DF2": [7.1, 8.0, 8.6], "r²SCAN+rVV10": [6.5, 7.5, 8.2], "optB88-vdW": [6.5, 7.5, 8.2], "RPBE": [6.6, 7.6, 8.3], "range": [0.6, 0.5, 0.4], "range_without_RPBE": [0.6, 0.5, 0.4]}}}, "in_rev-vdW-DF2": {"apart": {"cyclo[CH2CH2CH2CH2CH2CH]*": "C to 1 Ti", "cyclo[CH2CH2CH2CH2CHCH]*": "no bond to the slab", "H*": "H to 1 Ti"}, "along_the_path": {"before": {"eV_against_the_top_on_the_structures_mesh": -1.12, "parting_C15–H17_Å": 1.12, "bonded": "C to 1 Ti"}, "top": {"eV_against_the_top_on_the_structures_mesh": 0.0, "parting_C15–H17_Å": 1.74, "bonded": "C to 1 Ti; H to 1 Ti"}, "after": {"eV_against_the_top_on_the_structures_mesh": -0.55, "parting_C15–H17_Å": 2.96, "bonded": "H to 1 Ti"}}, "at_the_top": {"bonds_to_the_slab_Å": {"C1–Ti(s)": [2.62], "H17–Ti(s)": [1.83]}, "own_bonds_Å": {"C1–C3": 1.51, "C3–C6": 1.53, "C6–C9": 1.53, "C9–C12": 1.53, "C1–C15": 1.38, "C12–C15": 1.51}, "bader_charge_e": -0.51, "bader_charges_e": {"C1": -0.17, "C3": 0.07, "C6": 0.05, "C9": 0.05, "C12": 0.06, "C15": 0.0}, "work_function_eV": {"clean": 3.17, "with_it": 3.26}, "d_band_centre_of_the_bonded_atoms_when_clean_eV": 0.79, "largest_move_of_a_slab_atom_Å": 0.14, "wavenumbers_cm-1": "601i 49 60 92 101 151 195 265 318 426 447 476 603 691 718 805 810 871 876 895 979 1004 1018 1043 1052 1085 1119 1176 1215 1251 1287 1304 1310 1327 1346 1354 1376 1412 1431 1438 1533 2692 2880 2894 2923 2957 2962 2967 2969 2977 3048", "structure_Å": "C1 0.00 0.00 2.52; H2 1.04 0.09 2.18; C3 -0.52 -1.37 2.88; H4 0.31 -2.09 2.95; H5 -1.20 -1.77 2.08; C6 -1.37 -1.37 4.16; H7 -1.87 -2.35 4.27; H8 -0.72 -1.23 5.03; C9 -2.40 -0.23 4.11; H10 -3.03 -0.35 3.21; H11 -3.06 -0.27 4.98; C12 -1.68 1.11 4.03; H13 -2.40 1.94 3.93; H14 -1.14 1.28 4.98; C15 -0.66 1.15 2.92; H16 -0.13 2.10 2.79; H17 -1.87 1.70 1.80; Ti(s) 0.36 0.19 -0.07; Ti(s) -2.13 1.86 -0.01"}}, "run_times": ["a search for a fragment's poses with the learned potential PET-MAD (113 atoms): 513 s on 16 vCPUs (AMD EPYC).", "a search for a step's saddles with the learned potential PET-MAD (113 atoms): 1,523 s on 16 vCPUs (AMD EPYC).", "rev-vdW-DF2 search for a saddle and its ends in our DFT code, with the learned potential PET-MAD choosing the steps (113 atoms): 2,907 s on 16 vCPUs (Intel Xeon).", "rev-vdW-DF2 relaxation of a slab in our DFT code (96 atoms): 72 s on 16 vCPUs (Intel Xeon).", "rev-vdW-DF2 single point on a slab in our DFT code, with a search for lower electronic states, 3 runs (96 to 113 atoms): 53 to 1,365 s each on 16 vCPUs (AMD EPYC, Intel Xeon).", "r²SCAN+rVV10 single point on a slab in our DFT code, with a search for lower electronic states, 2 runs (96 to 113 atoms): 141 to 318 s each on 16 vCPUs (AMD EPYC).", "optB88-vdW single point on a slab in our DFT code, with a search for lower electronic states, 2 runs (96 to 113 atoms): 53 to 223 s each on 16 vCPUs (AMD EPYC, Intel Xeon).", "RPBE single point on a slab in our DFT code, with a search for lower electronic states, 2 runs (96 to 113 atoms): 46 to 125 s each on 16 vCPUs (AMD EPYC, Intel Xeon).", "searches for saddles and their ends with a learned potential, and not DFT (113 atoms): 29 s on one shared H100.", "rev-vdW-DF2 force constants of an adsorbate by finite differences in our DFT code, 3 runs (113 atoms): 785 to 2,298 s each on 16 vCPUs (AMD EPYC, Intel Xeon)."]}